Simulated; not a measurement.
{"reaction": "Ru(PhEt)(cod) → Ru(cod) + PhEt", "what": "Loss of PhEt from (1,5-cyclooctadiene)(ethylbenzene)ruthenium as a neutral molecule, in the gas", "ligands": {"PhEt": "ethylbenzene", "cod": "1,5-cyclooctadiene"}, "about": "Each species is calculated as one uncharged molecule in vacuum, in its lowest form found, whatever its form in a real solid, liquid or vapour. Molecules are chosen to fill series, and some have never been made.", "series": ["Loss of PhEt from Ru(PhEt)Z (Z neutral) as a neutral molecule, in the gas"], "method": {"program": "The DFT code, in Gaussian basis sets, with all electrons and scalar relativity (X2C).", "structures": "Shapes, conformers and spins were searched with the learned potential OrbMol-v2. The lowest few of each spin were then relaxed in PBE0-D3(BJ), which also gave the harmonic vibrations. That used x2c-TZVPPall on C and H, and the energies' basis on other atoms.", "energies": "Single points on those structures, each with a search for lower electronic states, in x2c-TZVPPall (quadruple zeta from K on) with added diffuse functions, and with no counterpoise correction. Open shells are unrestricted, and so is a singlet where that lowers it. Each species has the spin that is lowest in ωB97M-V, which is the main method. ωB97M(2) is a double hybrid. Its second-order term can fail badly for a partly filled d shell, above all in the first row.", "CCSD(T)": "On restricted Hartree–Fock orbitals, in x2c-TZVPPall, plus MP2's change on going to x2c-QZVPPall with added diffuse functions. Hf to Hg instead have cc-pwCVTZ-PP and cc-pwCVQZ-PP, with core potentials. The valence is correlated, with any shells just under it, and the rest is frozen. It isn't extrapolated to a complete basis.", "thermal_terms": "An ideal gas at 1 bar, of rigid rotors with PBE0-D3(BJ)'s unscaled harmonic vibrations. The entropy of modes under about 100 cm⁻¹ is damped by Grimme's formula. Only one conformer counts, so entropies and free energies of floppy molecules are rough. All the methods share these terms, and the spin–orbit shift.", "charges_and_bond_orders": "Intrinsic charges and spin populations come from the DFT code's own form of intrinsic atomic orbitals, and bond orders are Wiberg–Mayer indices in similar orbitals.", "spin_orbit_coupling": "Its shift is that of self-consistent two-component PBE0, in a triple-zeta basis with spin–orbit core potentials on heavy atoms. A light degenerate radical has its first-order lowering instead, and a free F, Cl or Br atom has its hydride's shift plus that lowering (an atom's from the DFT code's built-in PBE atom)."}, "check_against_measurements": "This reaction counts as unchecked, as the check had too few cases like it. On 25 measured binding enthalpies of neutral ligands (mostly CO on transition metals, and amines and ethers on group 13), ωB97M-V is off by a mean of 13 kJ/mol (12%), and misses the marks that were set beforehand.", "check_of_the_search": "Of 139 random reactions that were searched again, with 2.5 times the effort and other random starts, 0 of 263 species and 2 of 32 saddles came out over 4 kJ/mol lower. The largest fall in a barrier was 41 kJ/mol (13%). The reaction enthalpies moved by a mean of 0.1 kJ/mol (0.04%). That leaves out 1 whose repeat hadn't ended.", "doubts": ["Some of these results are doubtful; see the notes after them."], "products_less_reactants": {"enthalpy_at_298_K_kJ_per_mol": {"ωB97M-V": 258.4, "PBE0-D3(BJ)": 244.9, "r²SCAN-D4": 248.7, "ωB97M(2)": 308.6, "CCSD(T)": 283.6}, "agreement": "The 5 values agree on its sign. They span 64 kJ/mol, or 25% of ωB97M-V's.", "its_parts_kJ_per_mol": {"ωB97M-V electronic energy": 266.4, "spin–orbit shift": -0.4, "PBE0-D3(BJ) zero-point energy": -8.5, "heating to 298 K": 0.9}, "PBE0-D3(BJ)_entropy_at_298_K_J_per_mol_K": 204, "ωB97M-V_Gibbs_energy_at_1_bar_kJ_per_mol": {"298 K": 197, "500 K": 155, "700 K": 114}, "D3(BJ)_dispersion's_part_of_PBE0's_value_kJ_per_mol": 29.3}, "the_broken_bond_in_PBE0-D3(BJ)": {"ligand": "PhEt", "binds": "by 6 of its 6 possible donor atoms", "distances_Å": {"Ru–C": [2.18, 2.186, 2.239, 2.247, 2.26, 2.26]}, "sum_of_those_bonds'_orders": 1.67, "ligand's_intrinsic_charge_e": -0.14, "ligand's_Bader_charge_e": -0.15, "electronic_energy_to_part_the_unrelaxed_fragments_kJ_per_mol": 296, "their_relaxation_afterwards_kJ_per_mol": {"the rest": -25, "the ligand": -16}}, "ceilings_on_the_rate": {"method": "A rough ceiling, as no path was searched: the equilibrium constant, times the rate at which the two products would rejoin if every collision of hard spheres 5 Å across did so, and at most kT/h. A barrier to rejoining, a change of spin or the need to line up makes the real rate lower, perhaps by powers of ten. It's the forward rate alone, in the high-pressure limit, so a small molecule at a reactor's pressure can be far slower, and a surface far faster. The rates aren't checked against measurements, and an error of 10 kJ/mol changes one 8-fold at 300 °C. The methods share their entropies, whose error can be tenfold too, and isn't in the spread.", "200 °C": {"log10_of_the_rate_per_s": {"ωB97M-V": -8.1, "PBE0-D3(BJ)": -6.6, "r²SCAN-D4": -7.0, "ωB97M(2)": -13.6, "CCSD(T)": -10.9}, "spread_across_methods_in_powers_of_ten": 7.0, "in_ωB97M-V": {"set_by": "the products' parting", "ΔH_kJ_per_mol": 256, "log10_of_the_prefactor_of_exp(−ΔH/RT)_per_s": 20.2}}, "300 °C": {"log10_of_the_rate_per_s": {"ωB97M-V": -3.1, "PBE0-D3(BJ)": -1.9, "r²SCAN-D4": -2.2, "ωB97M(2)": -7.7, "CCSD(T)": -5.4}, "spread_across_methods_in_powers_of_ten": 5.8, "in_ωB97M-V": {"set_by": "the products' parting", "ΔH_kJ_per_mol": 255, "log10_of_the_prefactor_of_exp(−ΔH/RT)_per_s": 20.1}}, "400 °C": {"log10_of_the_rate_per_s": {"ωB97M-V": 0.3, "PBE0-D3(BJ)": 1.4, "r²SCAN-D4": 1.1, "ωB97M(2)": -3.6, "CCSD(T)": -1.6}, "spread_across_methods_in_powers_of_ten": 4.9, "in_ωB97M-V": {"set_by": "the products' parting", "ΔH_kJ_per_mol": 253, "log10_of_the_prefactor_of_exp(−ΔH/RT)_per_s": 20.0}}}, "species": [{"species": "Ru(PhEt)(cod)", "name": "(1,5-cyclooctadiene)(ethylbenzene)ruthenium", "formula": "C16H22Ru", "spin": "singlet", "spins_tried": ["singlet", "triplet"], "starts_relaxed": {"by the learned potential": 46, "by DFT, until clearly higher": 5}, "in_PBE0-D3(BJ)": {"bonds_to_the_centre": [{"ligand": "PhEt", "count": 1, "binds": "by 6 of its 6 possible donor atoms", "distances_Å": {"Ru–C": [2.18, 2.186, 2.239, 2.247, 2.26, 2.26]}, "sum_of_those_bonds'_orders": 1.67, "ligand's_intrinsic_charge_e": -0.14}, {"ligand": "cod", "count": 1, "binds": "by 4 of its 4 possible donor atoms", "distances_Å": {"Ru–C": [2.124, 2.129, 2.13, 2.138]}, "sum_of_those_bonds'_orders": 2.19, "ligand's_intrinsic_charge_e": -0.46}], "angles_degrees": {"PhEt–Ru–cod": [179]}, "centre's_charge_e": {"intrinsic": 0.6, "Bader": 0.62}, "dipole_moment_D": 2.29, "highest_filled_level_eV": -5.32, "orbital_gap_eV": 4.85, "zero_point_energy_kJ_per_mol": 896.9, "entropy_at_298_K_J_per_mol_K": 512, "strongest_harmonic_infrared_bands_[cm⁻¹,km/mol]": [[2993, 164], [3054, 147], [3105, 68], [3124, 98], [3133, 57]], "atoms_Å": "Ru 0.000 0.000 0.000; C 0.816 0.303 3.820; C 1.911 0.545 2.796; C 1.428 0.988 1.446; C 2.095 0.537 0.272; C 1.737 0.992 -1.024; C 0.625 1.824 -1.179; C -0.122 2.182 -0.031; C 0.309 1.816 1.273; H 0.088 -0.411 3.434; H 0.285 1.221 4.075; H 1.239 -0.095 4.744; H 2.617 1.293 3.174; H 2.491 -0.372 2.660; H 2.915 -0.163 0.378; H 2.293 0.651 -1.888; H 0.307 2.146 -2.161; H -1.026 2.766 -0.144; H -0.270 2.136 2.128; C -1.246 -2.536 1.278; C -2.283 -1.429 1.438; C -2.056 -0.297 0.466; C -1.867 -0.471 -0.929; C -1.929 -1.832 -1.599; C -0.543 -2.457 -1.729; C 0.391 -1.988 -0.640; C 0.070 -1.994 0.744; H -1.614 -3.322 0.614; H -1.072 -3.023 2.241; H -3.305 -1.825 1.349; H -2.209 -1.015 2.447; H -2.515 0.640 0.777; H -2.185 0.358 -1.558; H -2.383 -1.729 -2.587; H -2.599 -2.487 -1.035; H -0.601 -3.555 -1.754; H -0.108 -2.155 -2.685; H 1.444 -2.111 -0.888; H 0.912 -2.109 1.424"}}, {"species": "Ru(cod)", "name": "(1,5-cyclooctadiene)ruthenium", "formula": "C8H12Ru", "spin": "singlet", "spins_tried": ["singlet", "triplet", "quintet"], "starts_relaxed": {"by the learned potential": 54, "by DFT, until clearly higher": 4}, "in_PBE0-D3(BJ)": {"bonds_to_the_centre": [{"ligand": "cod", "count": 1, "binds": "by 4 of its 4 possible donor atoms", "distances_Å": {"Ru–C": [2.021, 2.021, 2.037, 2.037]}, "sum_of_those_bonds'_orders": 3.03, "ligand's_intrinsic_charge_e": -0.33}], "centre's_charge_e": {"intrinsic": 0.33, "Bader": 0.41}, "dipole_moment_D": 1.58, "highest_filled_level_eV": -4.78, "orbital_gap_eV": 3.7, "zero_point_energy_kJ_per_mol": 475.5, "entropy_at_298_K_J_per_mol_K": 366, "strongest_harmonic_infrared_bands_[cm⁻¹,km/mol]": [[3009, 102], [3055, 97], [3060, 39], [3072, 71], [3098, 98]], "atoms_Å": "Ru 0.000 0.000 0.000; C -1.785 2.210 0.956; C -2.009 1.030 1.912; C -0.890 0.019 1.814; C 0.506 0.335 1.944; C 0.997 1.746 2.223; C 1.307 2.490 0.918; C 0.499 1.944 -0.236; C -0.931 1.797 -0.231; H -1.304 3.041 1.479; H -2.747 2.592 0.608; H -2.936 0.519 1.642; H -2.143 1.384 2.942; H -1.181 -0.995 2.109; H 1.146 -0.461 2.335; H 0.243 2.285 2.803; H 1.890 1.712 2.851; H 2.363 2.357 0.670; H 1.155 3.571 1.041; H 0.960 2.104 -1.217; H -1.426 1.870 -1.203"}}, {"species": "PhEt", "name": "ethylbenzene", "formula": "C8H10", "smiles": "CCc1ccccc1", "spin": "singlet"}], "notes_on_the_results": {"doubts": ["ωB97M-V's reaction energy is 25 kJ/mol below CCSD(T)'s 292 (both electronic), so the main value is unsure.", "The reaction energy by ωB97M(2) lies 50 kJ/mol outside the range of ωB97M-V, PBE0-D3(BJ) and r²SCAN-D4. Either side may be wrong, as where one determinant describes a species badly."]}, "run_times": ["search over shapes, conformers and spins, with the learned potential OrbMol-v2, 3 runs (18 to 39 atoms): 34 to 283 s each on 4 vCPUs (AMD EPYC).", "PBE0-D3(BJ) relaxations and vibrations, in the DFT code (39 atoms): 876 s on 16 vCPUs (AMD EPYC).", "single points in four functionals, with PBE0's charges and bond orders, in the DFT code (39 atoms): 376 s on 16 vCPUs (AMD EPYC).", "PBE0-D3(BJ) relaxations and vibrations, in the DFT code, 2 runs (18 to 21 atoms): 66 to 560 s each on 8 vCPUs (AMD EPYC).", "single points in four functionals, with PBE0's charges and bond orders, in the DFT code, 2 runs (18 to 21 atoms): 55 to 1,510 s each on 8 vCPUs (AMD EPYC, Intel Xeon).", "PBE0 single points without and with spin–orbit coupling, in the DFT code (39 atoms): 29 s on 16 vCPUs (AMD EPYC).", "CCSD(T) in a triple-zeta basis, and MP2 in a quadruple-zeta one, in the DFT code (39 atoms): 251 s on one H200.", "PBE0 single points without and with spin–orbit coupling, in the DFT code (21 atoms): 43 s on 8 vCPUs (AMD EPYC).", "CCSD(T) in a triple-zeta basis, and MP2 in a quadruple-zeta one, in the DFT code (21 atoms): 428 s on 32 vCPUs (AMD EPYC).", "PBE0 single points without and with spin–orbit coupling, in the DFT code (18 atoms): 8 s on 4 vCPUs (AMD EPYC).", "CCSD(T) in a triple-zeta basis, and MP2 in a quadruple-zeta one, in the DFT code (18 atoms): 154 s on 16 vCPUs (AMD EPYC).", "PBE0-D3(BJ) single points of the two unrelaxed fragments, in the DFT code (21 atoms): 32 s on 16 vCPUs (AMD EPYC)."]}